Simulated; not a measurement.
{"material": "amorphous Zn₆₉In₁₆Mg₁₅ oxide", "family": "amorphous oxide semiconductors", "design": {"base": "Zn", "second": "In", "second_percent": 16, "third": "Mg", "third_percent": 15, "fourth": null, "fourth_percent": 0}, "nominal_atomic_percent": {"In": 7.69, "Mg": 7.21, "O": 51.92, "Zn": 33.17}, "method": "One cell of this glass, which learned potentials quenched from the melt and DFT then relaxed. One cell's values scatter about the glass's. Springs kept the hot anions from pairing. So fast a quench leaves more disorder than a real glass has, and the composition may really crystallise or unmix. VASP then calculated the cells in r²SCAN+rVV10 at one k-point, without spin. A cell counts as relaxed if no force is over 0.15 eV/Å. A learned potential proposes how the ions follow a strain or a field, and directions in which it slides are pinned. That can leave one cell's modulus a fifth too high. The moduli are Voigt's averages, an upper bound. Neighbours are counted within 1.32 times the cation's usual distance to its three nearest anions, and their means are over the cations. The mean bond length averages each kind of bond's median. The formation energy is from the elements' crystals and molecules, whose runs had their own cutoff and k-meshes, with no correction. The electrons' responses are plain r²SCAN's. ε∞ is from our DFT code, by perturbation theory on a 3×3×3 mesh, with the cells as VASP had relaxed them. The ions' part of κ is VASP's, with Born charges from a finite field at one k-point. The spectrum is VASP's, of independent electrons on a 3×3×3 mesh, with the empty bands raised by HSE06's shift. Tauc's line is fitted where α is 30,000 to 200,000 per cm, and no gap is given where it ends well below the cells' lowest transitions. The index is at 633 nm, from our DFT code's ε∞, with that spectrum's dispersion.", "check_against_measurements": {"summary": "Against measurements on dense films and bulk glasses of oxides and oxynitrides, this method's mean error, and its root-mean-square error in a change, were: density 1% low and 5% (45 cases); Young's modulus 18% low and 21% (29 cases); index 1% high and 3% (34 cases); dielectric constant κ 3% low and 37% (76 cases); Tauc gap 13% low and 23% (31 cases, and 1 with no value). Over amorphous materials of all sorts, they were 1% high and 2% for 50 bond lengths, and 1% high and 13% for 53 coordination numbers. No formation energy or thermal conductivity was compared. Those cases had ε∞ from VASP's finite field at one k-point, so the index and κ with our DFT code's ε∞ haven't been compared with measurements.", "properties": {"density": {"bar": "met", "least_change_taken_as_resolved": "12%"}, "Young's modulus": {"bar": "missed, with an error in a change of 21% (23% among films), against a bar of 11% and 64% for predicting no change", "least_change_taken_as_resolved": "26%"}, "refractive index": {"bar": "missed, with an error in a change of 4.1% among films, against a bar of 3.5% and 19% for predicting no change", "least_change_taken_as_resolved": "7%"}, "dielectric constant κ": {"bar": "missed, with an error in a change of 37% (45% among films), against a bar of 15% and 90% for predicting no change", "least_change_taken_as_resolved": "57%"}, "mean bond length": {"bar": "missed, with an error in a change of 2.7% among films, against a bar of 2% and 22% for predicting no change", "least_change_taken_as_resolved": "4%"}, "mean coordination number": {"bar": "missed, with an error in a change of 13% (15% among films), against a bar of 10% and 69% for predicting no change", "least_change_taken_as_resolved": "17%"}}}, "atoms_in_the_cell": {"In": 8, "Mg": 7, "O": 52, "Zn": 33}, "density_g_per_cm3": 5.397, "youngs_modulus_gpa": 87.021, "mean_coordination": 4.25, "mean_bond_length_angstrom": 2.008, "formation_energy_ev_per_atom": -1.747, "static_dielectric_constant": 11.004, "refractive_index": 2.116, "bulk_modulus_gpa": 98.349, "shear_modulus_gpa": 32.17, "electronic_dielectric_constant": 4.157, "hse06_gap_between_levels_at_gamma_ev": 2.291, "failures": [], "structure_from_the_learned_potential": {"cubic_cell_side_angstrom": 10.814, "positions_angstrom": {"In": [[1.416, 8.429, 6.606], [0.907, 6.267, 9.701], [9.588, 2.068, 2.641], [9.427, 5.788, 7.513], [4.496, 8.629, 1.938], [3.664, 10.335, 4.688], [10.399, 10.361, 8.862], [6.812, 9.266, 4.253]], "Mg": [[10.779, 10.183, 4.161], [3.549, 6.215, 0.675], [1.905, 5.075, 6.223], [7.143, 7.046, 1.384], [8.949, 7.91, 9.988], [6.011, 5.727, 9.964], [9.136, 8.429, 6.157]], "O": [[4.662, 8.471, 4.223], [1.01, 10.767, 10.334], [9.081, 8.464, 1.134], [2.753, 5.281, 4.331], [3.288, 1.679, 0.819], [9.082, 9.136, 4.2], [6.588, 8.806, 2.22], [0.231, 8.218, 9.694], [9.098, 4.129, 8.834], [5.015, 3.933, 9.978], [10.634, 7.131, 6.149], [7.849, 6.287, 10.497], [10.467, 9.869, 6.814], [2.961, 6.151, 9.646], [5.862, 9.462, 7.958], [2.7, 8.901, 8.238], [0.831, 10.104, 2.368], [0.633, 5.182, 7.913], [5.459, 3.245, 2.538], [8.4, 3.372, 1.171], [3.344, 0.394, 6.461], [5.404, 5.323, 4.963], [2.856, 4.594, 1.465], [10.684, 1.274, 4.495], [1.731, 3.198, 9.774], [0.796, 2.431, 2.239], [1.712, 9.308, 4.74], [5.348, 6.705, 0.774], [8.573, 9.889, 9.752], [9.055, 0.605, 1.301], [2.847, 6.865, 6.477], [0.353, 4.037, 5.199], [8.579, 7.599, 8.026], [6.013, 0.386, 4.45], [8.687, 5.207, 5.664], [8.487, 1.899, 6.387], [2.746, 7.41, 1.979], [4.106, 1.027, 9.109], [3.845, 9.333, 0.08], [8.063, 2.821, 3.886], [7.142, 1.599, 9.297], [3.291, 3.985, 7.151], [3.83, 10.661, 2.677], [7.859, 6.055, 2.92], [3.244, 2.324, 4.371], [7.239, 7.837, 5.674], [0.049, 5.163, 0.363], [5.68, 2.766, 6.766], [5.512, 6.242, 8.08], [10.443, 1.581, 8.204], [6.235, 0.618, 1.036], [0.243, 6.78, 3.178]], "Zn": [[7.691, 10.003, 1.138], [6.827, 1.869, 5.404], [9.331, 7.625, 2.863], [5.435, 2.425, 8.72], [3.987, 6.763, 4.865], [4.113, 10.269, 7.94], [8.478, 2.416, 8.213], [2.112, 0.753, 2.034], [3.24, 4.231, 9.064], [7.251, 4.138, 2.642], [6.647, 7.746, 7.546], [7.018, 10.532, 8.886], [0.207, 3.385, 8.638], [1.371, 2.675, 4.199], [4.573, 0.295, 0.097], [9.002, 4.768, 10.781], [1.245, 3.664, 0.828], [4.18, 4.011, 3.858], [10.259, 1.015, 6.338], [10.427, 5.814, 4.704], [5.347, 1.233, 2.739], [5.171, 4.715, 6.795], [1.5, 8.373, 3.009], [10.402, 10.005, 0.935], [3.77, 7.191, 8.16], [2.124, 9.13, 10.118], [7.606, 1.836, 0.363], [1.822, 5.696, 2.722], [2.314, 1.38, 9.906], [4.308, 3.337, 0.933], [3.73, 2.263, 6.292], [9.285, 3.371, 5.329], [7.166, 6.073, 4.765]]}}, "structure_relaxed_by_dft": {"cubic_cell_side_angstrom": 10.786, "positions_angstrom": {"In": [[1.416, 8.404, 6.577], [0.915, 6.254, 9.698], [9.563, 2.068, 2.642], [9.406, 5.785, 7.496], [4.478, 8.607, 1.937], [3.64, 10.344, 4.671], [10.411, 10.333, 8.824], [6.771, 9.242, 4.265]], "Mg": [[10.749, 10.161, 4.15], [3.552, 6.189, 0.68], [1.892, 5.07, 6.205], [7.145, 7.036, 1.38], [8.931, 7.911, 9.96], [6.015, 5.709, 9.934], [9.112, 8.417, 6.142]], "O": [[4.635, 8.46, 4.22], [1.019, 10.746, 10.317], [9.021, 8.436, 1.131], [2.724, 5.25, 4.314], [3.274, 1.675, 0.805], [9.046, 9.132, 4.193], [6.561, 8.77, 2.237], [0.236, 8.204, 9.705], [9.076, 4.13, 8.812], [5.021, 3.931, 9.947], [10.602, 7.112, 6.117], [7.843, 6.281, 10.46], [10.448, 9.838, 6.786], [2.963, 6.141, 9.629], [5.852, 9.436, 7.921], [2.668, 8.871, 8.229], [0.808, 10.074, 2.357], [0.642, 5.199, 7.898], [5.446, 3.235, 2.528], [8.394, 3.366, 1.184], [3.29, 0.378, 6.463], [5.375, 5.299, 4.929], [2.858, 4.574, 1.461], [10.657, 1.28, 4.472], [1.733, 3.197, 9.731], [0.796, 2.433, 2.239], [1.703, 9.295, 4.721], [5.351, 6.674, 0.779], [8.585, 9.886, 9.712], [9.03, 0.605, 1.306], [2.845, 6.844, 6.456], [0.344, 4.022, 5.206], [8.567, 7.599, 8.007], [5.96, 0.384, 4.448], [8.648, 5.179, 5.666], [8.452, 1.852, 6.378], [2.723, 7.397, 1.944], [4.108, 1.028, 9.077], [3.873, 9.292, 0.055], [8.03, 2.804, 3.887], [7.132, 1.601, 9.275], [3.268, 3.973, 7.124], [3.797, 10.62, 2.651], [7.852, 6.038, 2.916], [3.248, 2.277, 4.356], [7.226, 7.806, 5.66], [0.068, 5.152, 0.393], [5.667, 2.765, 6.741], [5.502, 6.214, 8.063], [10.447, 1.581, 8.172], [6.222, 0.619, 1.042], [0.23, 6.758, 3.16]], "Zn": [[7.66, 9.991, 1.195], [6.8, 1.878, 5.371], [9.299, 7.618, 2.867], [5.437, 2.422, 8.689], [3.969, 6.747, 4.835], [4.092, 10.225, 7.931], [8.464, 2.418, 8.188], [2.083, 0.747, 2.01], [3.245, 4.23, 9.036], [7.23, 4.13, 2.644], [6.635, 7.713, 7.528], [7.017, 10.509, 8.849], [0.215, 3.39, 8.589], [1.378, 2.677, 4.193], [4.57, 0.298, 0.091], [8.993, 4.762, 10.769], [1.259, 3.628, 0.811], [4.156, 3.991, 3.833], [10.239, 1.011, 6.313], [10.375, 5.787, 4.681], [5.304, 1.235, 2.729], [5.146, 4.706, 6.766], [1.495, 8.348, 3.005], [10.362, 9.968, 0.916], [3.765, 7.178, 8.138], [2.127, 9.096, 10.126], [7.605, 1.828, 0.358], [1.796, 5.67, 2.698], [2.313, 1.376, 9.853], [4.306, 3.319, 0.917], [3.709, 2.242, 6.297], [9.25, 3.344, 5.343], [7.136, 6.046, 4.753]]}}, "run_times": ["r²SCAN response to a field in our DFT code, 4 runs (100 to 104 atoms): 26 to 34 s each on one H100."]}